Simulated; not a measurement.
{"formula": "NiF3", "space_group": "C2/m", "property": "magnetic ordering temperature, exchange couplings and magnons", "method": {"name": "r²SCAN+U+rVV10 (U = 2.4 eV on Ni) fit to collinear orders' energies, with a classical Monte Carlo", "program": "The DFT code and UppASD 6.0.2", "known_error": "On oxides and fluorides with a U it was mostly too low, and came within a quarter of the measured ordering temperature for 7 of 9 in our first test but only 1 of 11 in a second, where it gave 0.1 to 2 times the measured one, and it was far too high for a ferromagnetic iodide."}, "notes": ["The couplings are from the energies of collinear orders, with the relaxed crystal held. 32 runs were made, in cells of up to 32 atoms. The k-meshes have 24 to 125 points.", "The magnons are from linear spin-wave theory without anisotropy.", "The Curie–Weiss temperature is much rougher than an ordering temperature, and can have the wrong sign where couplings compete.", "A coupling's neighbours are the number of such pairs that an atom of its first site has, on average.", "With the same couplings, quantum spins S would have mean-field and Curie–Weiss temperatures (S + 1)/S times as large as these classical ones.", "With a U the couplings and magnons may still be too strong. Classical spins order too low, which can hide that in the temperature.", "The remaining notes are on the crystal's structure and ground state.", "In our tests on five chlorides and bromides, the gap in r²SCAN with a U was up to 1.5 eV too narrow. We have tested no fluoride, whose gap may be several eV too narrow.", "r²SCAN+U+rVV10 can choose the wrong magnetic order, or give one to a crystal that really has none."], "caution": "Some of these results are doubtful; see the notes after them.", "structure": {"cell": {"a": 5.097, "b": 8.31, "c": 4.79, "beta": 114.58}, "sites": [["Ni", "4g", 0, 0.1675, 0], ["F", "4i", 0.2215, 0, 0.2314], ["F", "8j", 0.2472, 0.3189, 0.2284]], "relaxed_in": "r²SCAN+U+rVV10 (U = 2.4 eV on Ni)", "starting_structure": "a guess, made by putting other elements into a known structure and scaling its cell"}, "values": {"neel_temperature_K": 13, "mean_field_temperature_K": 32, "curie_weiss_temperature_K": -23, "model_keeps_the_order": true, "magnon_bandwidth_meV": 19, "fastest_magnon_speed_km_per_s": 5.4, "slowest_magnon_speed_km_per_s": 0.61, "mean_spins_with_what_they_induce_μB": {"Ni": 1.0}, "chief_couplings": [{"pair": "Ni–Ni", "distance_Å": 2.78, "neighbours": 1, "spins": "parallel", "J_meV": 1.35}, {"pair": "Ni–Ni", "distance_Å": 2.89, "neighbours": 2, "spins": "opposed", "J_meV": -3.37}, {"pair": "Ni–Ni", "distance_Å": 4.6, "neighbours": 2, "spins": "opposed", "J_meV": 0.01}, {"pair": "Ni–Ni", "distance_Å": 4.79, "neighbours": 2, "spins": "parallel", "J_meV": -0.02}, {"pair": "Ni–Ni", "distance_Å": 4.87, "neighbours": 4, "spins": "opposed", "J_meV": -0.1}, {"pair": "Ni–Ni", "distance_Å": 5.1, "neighbours": 2, "spins": "parallel", "J_meV": -0.09}, {"pair": "Ni–Ni", "distance_Å": 5.35, "neighbours": 2, "spins": "parallel", "J_meV": -0.02}, {"pair": "Ni–Ni", "distance_Å": 5.54, "neighbours": 2, "spins": "parallel", "J_meV": 0.06}, {"pair": "Ni–Ni", "distance_Å": 5.54, "neighbours": 1, "spins": "parallel", "J_meV": -0.01}, {"pair": "Ni–Ni", "distance_Å": 5.81, "neighbours": 2, "spins": "parallel", "J_meV": 0.01}, {"pair": "Ni–Ni", "distance_Å": 6.03, "neighbours": 2, "spins": "parallel", "J_meV": -0.01}, {"pair": "Ni–Ni", "distance_Å": 6.05, "neighbours": 4, "spins": "opposed", "J_meV": 0.01}, {"pair": "Ni–Ni", "distance_Å": 6.44, "neighbours": 2, "spins": "opposed", "J_meV": -0.03}, {"pair": "Ni–Ni", "distance_Å": 7.27, "neighbours": 2, "spins": "opposed", "J_meV": 0.0}]}, "ground_state": {"method": "r²SCAN+U+rVV10", "program": "dft", "energy_above_hull_meV_per_atom": 79, "magnetic_order": "antiferromagnetic"}, "notes_on_the_results": {"notes": ["They are fitted to E = −Σ J e·e over pairs of unit vectors, so a positive J favours parallel spins. There are 16 couplings, out to 7.4 Å, which take in those of longer bonds. Of the couplings, 2 are too small to tell from none, and taken as none. The fit misses the energies by 0.00 meV per spin, where those energies span 8.3 meV per spin.", "All of one atom's couplings add up to: Ni +8.37 meV. In such a sum each counts as positive where it favours this order. In the model, parallel spins lie 7.2 meV per spin above this order, with the structure held.", "In the model this order is stable against every small turn, so no spiral, canting or other order lies lower.", "In one direction its order has next to no stiffness, since its layers or chains are hardly coupled or since couplings cancel, and a lone layer or chain of such spins never quite orders. So the Monte Carlo's figure is only an estimate: the temperature at which the order spreads across the finite sample that was simulated, or across one of its layers. Whether and where the real crystal orders would depend on its anisotropy and on quantum fluctuations, which are left out.", "The remaining notes are on the crystal's structure and ground state.", "The crystal lies 79 meV per atom above another structure of this formula, one from the Materials Project in space group R-3."]}, "run_times": {"this_property": ["r²SCAN+U+rVV10 single point, 11 runs (spin-polarised): from 6 s (8 atoms, 5×5×5 k-mesh) to 14 s (16 atoms, 60 k-points) on 4 vCPUs (AMD EPYC), summing to 1.8 min.", "r²SCAN+U+rVV10 single point, 21 runs (spin-polarised): from 8 s (32 atoms, 3×3×3 k-mesh) to 62 s (32 atoms, 36 k-points) on 16 vCPUs, summing to 6.1 min.", "UppASD, classical Heisenberg Monte Carlo temperature scan with the model's ground state and spin waves (4 spins and 60 couplings per cell, supercells of some thousands of spins): 27 s on 16 vCPUs (AMD EPYC).", "Together these used 1.9 vCPU-hours."]}}